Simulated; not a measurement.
{"formula": "Ag2AuSbTe4", "space_group": "P2/m", "property": "Mössbauer parameters", "of": {"nucleus": "197Au"}, "method": {"name": "r²SCAN+rVV10", "program": "dft", "known_error": "Those of linear gold(I) were 11 to 38% too small, and those of square-planar gold(III) up to 1.9 mm/s off, most of all where the measured one is near zero."}, "notes": ["Spin–orbit coupling is left out, which can move the gradients at and beside Au, Sb and Te. In our tests it moved some heavy elements' by next to nothing, and Bi's in Bi₂Se₃ by over half."], "values": {"sites": {"Au": {"isomer_shift_mm_per_s": null, "quadrupole_splitting_mm_per_s": -2.56, "Vzz_1e21_V_per_m2": -24.1, "asymmetry": 0.05, "Vzz_axis": "towards a neighbouring Te"}}}, "structure": {"cell": {"a": 7.257, "b": 4.191, "c": 7.364, "beta": 109.98}, "sites": [["Ag", "1a", 0, 0, 0], ["Ag", "1e", 0.5, 0.5, 0], ["Au", "1f", 0, 0.5, 0.5], ["Sb", "1g", 0.5, 0, 0.5], ["Te", "2m", 0.2732, 0, 0.7803], ["Te", "2n", 0.2114, 0.5, 0.2668]], "relaxed_in": "r²SCAN+rVV10", "starting_structure": "a calculated one from the Alexandria database"}, "ground_state": {"method": "r²SCAN+rVV10", "program": "dft", "energy_above_hull_meV_per_atom": 37, "magnetic_order": "none"}, "notes_on_the_results": {"notes": ["The parameters are for atoms at rest. Velocities are for the γ ray of 77.3 keV. The splitting has the sign of eQVzz, for the ground level's tabulated quadrupole moment Q of +547 mb (Stone, IAEA, INDC(NDS)-0833, 2021).", "At Au the isomer shift comes out as +1.11 mm/s.", "By Löwdin's projections in the DFT code, Au's d orbitals hold 9.69 electrons, and dxy + dx²−y² − (dxz + dyz)/2 − dz² is +0.14, with z along the axis of Vzz. These counts move charge from anions to cations, so they compare only between sites with like neighbours, and to about 0.03 electron. A positive imbalance makes Vzz more positive, but uneven p orbitals, which aren't counted, often outweigh it.", "The isomer shift is against a source in Pt, from the density at the nucleus by a straight line that is fitted to the measured shifts of 12 sites. It misses those by nearly a fifth of their range, so the shift isn't given as a value."]}, "run_times": {"this_property": ["r²SCAN+rVV10 single point with electric field gradients (8 atoms, 1,936 k-points): 93 s on 16 vCPUs (Intel Xeon).", "r²SCAN+rVV10 single point with electric field gradients on a coarser k-mesh as a check (8 atoms, 960 k-points): 9.5 min on 4 vCPUs (Intel Xeon).", "r²SCAN+rVV10 single point (8 atoms, 420 k-points): 20 s on 16 vCPUs (AMD EPYC).", "Together these used 68 vCPU-minutes."]}}